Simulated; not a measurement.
{"formula": "LiSrAlF6", "space_group": "P-31c", "property": "large polarons", "method": {"name": "r²SCAN, by Fröhlich's model and Feynman's solution of it, from the band masses, the Born charges and the vibrations at Γ", "program": "dft", "known_error": "In our tests on six simple semiconductors and halides, the electrons' coupling lay within 20% of the value that follows from measurements in five (listed by Devreese, arXiv:cond-mat/0004497) and was half of it in CuCl (whose measured phonon we took from memory), and holes, edges of d or f bands and compounds of Pb, Bi or Po weren't tested."}, "notes": ["Masses are in electron masses, at the polar phonons' energy from each band edge, and α is the Fröhlich coupling. The model leaves out short-range forces, which can trap a carrier whatever its α.", "Here k is in the reciprocal vectors of the cell that is given.", "The remaining notes are on the crystal's structure and ground state.", "The gap of a halide in r²SCAN is typically 25 to 35% too narrow, by our tests."], "caution": "Some of these results are doubtful; see the notes after them.", "structure": {"cell": {"a": 5.06, "c": 10.293}, "sites": [["Li", "2c", "1/3", "2/3", 0.25], ["Sr", "2b", 0, 0, 0], ["Al", "2d", "2/3", "1/3", 0.25], ["F", "12i", 0.029, 0.3862, 0.6491]], "relaxed_in": "r²SCAN", "starting_structure": "a calculated one from the Materials Project"}, "values": {"electron_frohlich_coupling": 4.81, "electron_polaron_binding_meV": 253, "electron_polaron_mass_m_e": 2.1, "hole_frohlich_coupling": 22.0, "hole_polaron_binding_meV": null, "hole_polaron_mass_m_e": null, "mean_longitudinal_polar_phonon_meV": 49}, "ground_state": {"method": "r²SCAN", "program": "dft", "energy_above_hull_meV_per_atom": 0, "magnetic_order": "none"}, "notes_on_the_results": {"notes": ["ε∞ is 1.97 and ε₀ is 6.66, and 1/ε∞ − 1/ε₀, as a mean over directions, is 0.358. The longitudinal polar modes that screen most lie between 15 and 87 meV. One mean stands for them only roughly.", "Electrons, at Γ: the conductivity mass is 0.58, and α uses ⟨√m⟩² = 0.58. Summed over the polar modes, α is 4.81, and with a mean phonon of 49 meV the length √(ħ/2mω) is 11.5 Å. The polaron is bound by 253 meV, and its mass is 2.1.", "Holes, at a point near k = (0.21, 0.21, 0.33): the conductivity mass is 11, and α uses ⟨√m⟩² = 12. Summed over the polar modes, α is 22.01, and with a mean phonon of 49 meV the length √(ħ/2mω) is 2.5 Å. The polaron is bound by 2670 meV, and its mass is 56000. The polaron's binding and mass count as no value, since so strongly coupled a carrier may well trap itself and hop, which a large polaron's model doesn't describe.", "The remaining notes are on the crystal's structure and ground state.", "The crystal's relaxation began in space group P2_1/c with 36 atoms in the primitive cell, and ended within 0.03 Å of the higher symmetry of space group P-31c."]}, "run_times": {"this_property": ["r²SCAN DFPT Γ-point phonons, permittivity and Born charges with their ground state (18 atoms, 48 k-points, further k-points of its own for the field's response): 29 s on 16 vCPUs (Intel Xeon).", "r²SCAN single point with band energies, 2 runs (18 atoms, 48 k-points): 7 s (bands at 56 k-points) and 22 s (bands at 197 k-points) on 16 vCPUs (Intel Xeon).", "r²SCAN single point with band energies, 3 runs (18 atoms, 48 k-points): from 13 s (bands at 1 k-point) to 19 s (bands at 21 k-points) on 4 vCPUs (Intel Xeon), summing to 48 s.", "Together these used 19 vCPU-minutes."]}}